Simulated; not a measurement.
{"formula": "Sc2VRh5B2", "space_group": "P4/mbm", "property": "barrier to an atom's migration", "of": {"atom": "Rh", "mechanism": "vacancy", "path": "the easiest"}, "method": {"name": "a search for hops in the learned potential PET-OMat, which gave no path to be calculated in r²SCAN", "program": "UPET 0.3.1 and ASE 3.30", "known_error": "For vacancies in eight pure metals in our tests, plain r²SCAN missed measured barriers by 0.12 eV on average."}, "notes": ["Within one search, any second potential only recalculates the energies, with no atom moved, and its figures aren't given here.", "The remaining notes are on the crystal's structure and ground state.", "A non-collinear magnetic order, of which none was calculated, may be lower.", "r²SCAN can give a metal moments that are too large, or that the real one lacks, and can choose the wrong order."], "caution": "The crystal's structure or ground state is in some doubt; see the notes after the results.", "values": {"barrier_eV": null}, "structure": {"cell": {"a": 9.313, "c": 3.055}, "sites": [["Sc", "4g", 0.1753, 0.6753, 0], ["V", "2a", 0, 0, 0], ["Rh", "2c", 0, 0.5, 0.5], ["Rh", "8j", 0.0712, 0.2185, 0.5], ["B", "4g", 0.377, 0.877, 0]], "relaxed_in": "r²SCAN", "starting_structure": "a calculated one from the Materials Cloud three-dimensional crystals database, as copied in the data set Massive Atomic Diversity"}, "ground_state": {"method": "r²SCAN", "program": "dft", "energy_above_hull_meV_per_atom": 39, "magnetic_order": "antiferromagnetic"}, "notes_on_the_results": {"notes": ["No barrier is given, since in the learned potential PET-OMat an atom of B leaves its own site and fills the vacancy, which is then no longer one of Rh.", "The search ran in the learned potential PET-OMat, in a supercell of 80 atoms that repeats every 9.3 Å, with the crystal's lattice held. The vacancy and its saddles were then relaxed again in a cell of 320 atoms (18.0 Å), whose energies are given.", "The vacancy can rest in several forms. The lowest turned up only along one of the paths, and is at Rh2 (1 atom of B has moved 1.7 Å). Another, which is 0.63 eV higher, is at Rh1. Another, which is 0.72 eV higher, is at Rh2.", "Energies are counted from the vacancy's lowest form. The vacancy's lowest hops are one from Rh2 to Rh2, of 3.05 Å along c, with its saddle at 2.00 eV (2.59 in the smaller cell); one from Rh1 to Rh2, of 2.70 Å in the ab plane, at 2.16 eV; one from Rh2 to Rh2, of 2.77 Å along ⟨110⟩, at 2.66 eV; one from Rh1 to Rh1, of 3.05 Å along c, at 2.83 eV; one from Rh2 to Rh2, of 4.12 Å, at 2.90 eV. Of 9 candidate hops, 7 were followed to a saddle. The search dropped 1 of the 9 beforehand, for lying over about 5 eV halfway or for sliding to another resting place.", "As the potential relaxes them, without DFT, the hops that it followed to a saddle cross the crystal along c at 2.00 eV, which fails a check and may be far off. That figure doesn't count as a value. Every barrier, place, length and energy here, but the perfect crystal's, comes from structures that the learned potential relaxed and DFT didn't.", "The remaining notes are on the crystal's structure and ground state.", "In its magnetic order, a distortion shifts atoms by up to 0.07 Å, which is averaged out in the structure that is given."]}, "run_times": {"this_property": ["The learned potential PET-OMat, relaxations and nudged elastic bands for a vacancy's hops, then single points of the smaller cell in MACE-MPA-0 (79 atoms, at least 7 paths, minima and saddles relaxed again with 319 atoms): 59 min on 16 vCPUs (AMD EPYC)."]}}